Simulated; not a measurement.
{"formula": "La2Ni4GaSb3", "space_group": "P-4m2", "property": "orbital make-up of the electronic states", "method": {"name": "r²SCAN, with Löwdin's projections of the states", "program": "our DFT code", "known_error": "In our tests on 61 crystals, our DFT code and VASP agreed within 0.05 eV on a centre and 1 point on a share nine times in ten, but another choice of orbitals often changes a share by 10 to 60% of itself, and typically moves a centre by 0.1 eV, or by 0.3 for an early metal's d and 0.7 for a metal's p."}, "notes": ["Our DFT code projects the states on free atoms' orbitals, made orthogonal by Löwdin's method, and our own script averages over energy, so counts and shares are approximate.", "A shell's centre is the mean energy of the middle 80% of its filled states, over all its element's atoms, and its marks are the means around their 10% and 90% points. Its count includes its share of the bonds, so a formally empty shell has one too.", "Energies are from the Fermi level, and states are counted down to −12 eV, or −17 for La 5d, Ga 4s, Ga 4p, Sb 5s and Sb 5p. A shell may have gaps between its marks, so its centre is a mean and needn't be a level. Weight in a distant band can pull a mark far out, and the centre too.", "Densities of states are of both spins, and are converged to about 5%, except beside narrow peaks and in dips. Those at the Fermi level are averaged over about 0.1 eV, so beside a steep edge they take in its tail.", "The rest of the states lies in shells that aren't named, such as most elements' outer s, or in no orbital, as between the atoms. Most metals' empty p shells aren't projected on, so their neighbours' counts and shares take in part of that weight.", "The d shell of La is wide enough to take in part of the neighbours' states, so its weight in the filled states and at the Fermi level can be too high.", "The f shell of La is empty in the free atom, so its count is mixed in from other states, and its weight in the filled states and at the Fermi level depends much on the projection.", "These states are calculated without spin–orbit coupling, which would split Sb 5p."], "values": {"filled_shells": {"La 5d": {"electrons_per_atom": 2.3, "centre_eV": -2.62, "lower_mark_eV": null, "upper_mark_eV": -0.4}, "La 4f": {"electrons_per_atom": 0.2, "centre_eV": -1.79, "lower_mark_eV": -4.9, "upper_mark_eV": -0.2}, "Ni 3d": {"electrons_per_atom": 8.9, "centre_eV": -1.85, "lower_mark_eV": -3.3, "upper_mark_eV": -0.8}, "Ga 4s": {"electrons_per_atom": 1.3, "centre_eV": -6.39, "lower_mark_eV": -8.8, "upper_mark_eV": -2.4}, "Ga 4p": {"electrons_per_atom": 2.2, "centre_eV": -2.97, "lower_mark_eV": null, "upper_mark_eV": -0.5}, "Sb 5s": {"electrons_per_atom": 1.5, "centre_eV": -10.15, "lower_mark_eV": -11.1, "upper_mark_eV": -6.5}, "Sb 5p": {"electrons_per_atom": 3.5, "centre_eV": -3.68, "lower_mark_eV": -5.6, "upper_mark_eV": -1.2}}, "states_at_the_fermi_level_per_eV_per_atom": 0.47, "mean_states_per_eV_per_atom_in_ranges_from_the_fermi_level": {"−1.5 to 0 eV": 0.97, "−0.3 to 0 eV": 0.54, "0 to 0.3 eV": 0.46, "0 to 1.5 eV": 0.35}, "shares_at_the_fermi_level_percent": {"Ni 3d": 42, "La 5d": 21, "Sb 5p": 17, "Ga 4p": 6, "La 4f": 4, "Sb 5s": 2, "Ga 4s": 2, "the rest": 6}, "states_at_the_fermi_level_per_eV_per_atom_of_its_element": {"La 5d": 0.5, "La 4f": 0.092, "Ni 3d": 0.5, "Ga 4s": 0.071, "Ga 4p": 0.3, "Sb 5s": 0.026, "Sb 5p": 0.27}}, "structure": {"cell": {"a": 4.368, "c": 10.149}, "sites": [["La", "2g", 0, 0.5, 0.2477], ["Ni", "1a", 0, 0, 0], ["Ni", "1b", 0.5, 0.5, 0], ["Ni", "2g", 0, 0.5, 0.6204], ["Ga", "1c", 0.5, 0.5, 0.5], ["Sb", "1d", 0, 0, 0.5], ["Sb", "2g", 0, 0.5, 0.8705]], "relaxed_in": "r²SCAN", "starting_structure": "a calculated one from the Alexandria database"}, "ground_state": {"method": "r²SCAN", "program": "our DFT code", "energy_above_hull_meV_per_atom": 26, "magnetic_order": "none"}, "notes_on_the_results": {"notes": ["Part of La 5d lies far down, among the s bands, which pull its lower mark down to −7.9 eV, so that isn't given as a value.", "Part of Ga 4p lies far down, among the s bands, which pull its lower mark down to −8.2 eV, so that isn't given as a value.", "Within 1.5 eV of the Fermi level the density of states, per eV and atom and averaged over about 0.1 eV, is highest (2.18) at the lower end of that range. Within 1.5 eV of the Fermi level it is lowest (0.20) at +1.10 eV."]}, "run_times": {"this_property": ["Our DFT code, r²SCAN single point with density of states (10 atoms, 256 k-points, 1,575-point k-mesh for the density of states): 34 s on 16 vCPUs (AMD EPYC)."]}}